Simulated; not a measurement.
{"formula": "CrP2O6", "space_group": "C2/c", "property": "magnetocrystalline anisotropy and orbital moments", "method": {"name": "r²SCAN with spin–orbit coupling, in the projected form, by second variation", "program": "dft", "known_error": "Our tests hardly cover such a crystal, and so don't give its error. r²SCAN has no unique form for spins that can tilt. On 60 random magnets with small cells, in the DFT code but with older PAW data and coarser k-meshes, the spin–orbit part in its multicollinear form, which we trust less, differed from the projected form's by a median of 21%, and had the other sign for 6. In the projected form, second variation came within 10% of self-consistent runs for 56 of the 58 of those that had both."}, "notes": ["Spin–orbit coupling is added to the collinear state by second variation. In r²SCAN the spin moments within atomic spheres are Cr ±3.15 μB. This calculation leaves out the U, so its moments and gap differ from the ground state's. Without spin–orbit coupling, and on a rough k-mesh, the gap is about 1.0 eV.", "The anisotropy is for 0 K, and includes the dipolar energy. We haven't tested the orbital moments against measurements.", "The remaining notes are on the crystal's structure and ground state.", "In our tests on oxides, the gap in r²SCAN with a U missed measured ones by 0.5 eV on average, and was about as often too wide as too narrow.", "r²SCAN+U can choose the wrong magnetic order, or give one to a crystal that really has none."], "caution": "Some of these results are doubtful; see the notes after them.", "values": {"anisotropy_constant_MJ_per_m3": 0.012, "anisotropy_energy_meV_per_magnetic_atom": 0.0079, "hard_axis": "[0.30 0 1]", "direction_is_clear_of_the_known_error": false, "orbital_moments_μB": {"spins along b": {"Cr": -0.029}, "spins along [1 0 −0.71]": {"Cr": -0.028}}}, "structure": {"cell": {"a": 10.193, "b": 9.018, "c": 4.966, "beta": 109.51}, "sites": [["Cr", "4e", 0, 0.1118, 0.25], ["P", "8f", 0.2154, 0.4083, 0.2352], ["O", "8f", 0.1277, 0.0796, 0.658], ["O", "8f", 0.1509, 0.2598, 0.1846], ["O", "8f", 0.1558, 0.4958, 0.4508]], "relaxed_in": "r²SCAN+U (U = 1 eV on Cr)", "starting_structure": "a calculated one from the Materials Project"}, "ground_state": {"method": "r²SCAN+U", "program": "dft", "energy_above_hull_meV_per_atom": 79, "magnetic_order": "antiferromagnetic"}, "notes_on_the_results": {"notes": ["In the calculated order, spins are opposed in all of the Cr–Cr pairs at 3.20 Å. The real crystal's pattern can be another.", "These values may be far off, even in sign, since it is an insulator whose Cr has 4 of one spin's d orbitals, and none of the other's, over 80% full.", "The easiest direction comes out as b. Spins along [1 0 −0.71] cost 0.008 meV per magnetic atom more, and along [0.30 0 1], the hardest, 0.503. The barrier between the first two is K = 0.012 MJ/m³. K is less than semilocal functionals usually miss by in an insulator, so which direction is easier isn't settled.", "In meV per magnetic atom, the energy along [1 0 −0.71] less that along b is made of +0.0244 from spin–orbit coupling in second variation and −0.0165 from the dipolar fields between the atoms (without a sample's shape). Half the change in each element's spin–orbit energy is Cr +0.0222, P +0.0009, O +0.0014. That splits what two elements cause together equally between them, and would add up to the first part if second order were exact.", "Orbital moments are means over a site's atoms, projected on orthogonalised (Löwdin) atomic orbitals, in second variation, and positive where parallel to the atom's spin.", "The dipolar part is summed over the spin density of the run without spin–orbit coupling. It leaves out each atom's field on itself, taking an atom to be all the points that lie nearest to it. With touching spheres as the atoms, it would be −0.0135 meV per magnetic atom, in place of −0.0165.", "In its projected form, r²SCAN sees the spin density only along the direction that is being tested, so a tilt of the spins away from that direction has no exchange field.", "The finest k-mesh has 600 points, with a smearing of 0.05 eV. The directions are compared by their free energies at that smearing. The PAW data and the cutoff, of 594 eV, are the defaults of the DFT code.", "The remaining notes are on the crystal's structure and ground state.", "Another structure of this formula, one from the Materials Project in space group C2/c too but with its atoms arranged differently, lies 28 meV per atom below the crystal."]}, "run_times": {"this_property": ["r²SCAN single point, 2 runs (18 atoms, spin-polarised): 34 s (45 k-points) and 48 s (75 k-points) on 4 vCPUs (Intel Xeon).", "NumPy and SciPy, dipolar sum over the spin density: 17 s on 4 vCPUs (Intel Xeon).", "r²SCAN single point with force-theorem magnetic anisotropy, continued from the converged state (18 atoms, 75 k-points, 600-point k-mesh for the non-self-consistent bands, spin-polarised): 6.1 min on 4 vCPUs (Intel Xeon).", "Together these used 31 vCPU-minutes."]}}